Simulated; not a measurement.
{"formula": "Na3YIn2O6", "space_group": "C2/m", "property": "electric field gradients and quadrupole couplings", "method": {"name": "r²SCAN", "program": "dft", "known_error": "In our tests on 74 crystals, 83 quadrupole couplings of various elements lay typically 10% from the measured ones, and within 25% four times in five, though small ones can be far off."}, "notes": ["The gradients are for atoms at rest. Vzz is the tensor's principal value of largest size. A coupling is the size of eQVzz/h, for the isotope's tabulated quadrupole moment Q (Stone, IAEA, INDC(NDS)-0833, 2021). A site's number counts its element's sites in the structure's order.", "Spin–orbit coupling is left out, which can move the gradients at and beside In. In our tests it moved some heavy elements' by next to nothing, and Bi's in Bi₂Se₃ by over half.", "The remaining notes are on the crystal's structure and ground state.", "The gap in r²SCAN is typically 20 to 30% too narrow, by our tests."], "values": {"sites": {"Na1": {"Vzz_1e21_V_per_m2": -0.78, "asymmetry": 0.13, "isotope": "23Na", "quadrupole_coupling_size_MHz": 1.96, "highest_NQR_line_MHz": 0.982}, "Na2": {"Vzz_1e21_V_per_m2": -0.51, "asymmetry": 0.3, "isotope": "23Na", "quadrupole_coupling_size_MHz": 1.29, "highest_NQR_line_MHz": 0.653}, "Y": {"Vzz_1e21_V_per_m2": 6.75, "asymmetry": 0.07}, "In": {"Vzz_1e21_V_per_m2": 3.89, "asymmetry": 0.08, "Vzz_axis": "at 57° to its shortest bond (to O)", "isotope": "115In", "quadrupole_coupling_size_MHz": 72.6, "highest_NQR_line_MHz": 12.1}, "O1": {"Vzz_1e21_V_per_m2": -4.78, "asymmetry": 0.41, "isotope": "17O", "quadrupole_coupling_size_MHz": 2.96, "highest_NQR_line_MHz": 0.861}, "O2": {"Vzz_1e21_V_per_m2": -4.78, "asymmetry": 0.47, "isotope": "17O", "quadrupole_coupling_size_MHz": 2.96, "highest_NQR_line_MHz": 0.854}}}, "structure": {"cell": {"a": 5.688, "b": 9.86, "c": 5.808, "beta": 108.94}, "sites": [["Na", "2a", 0, 0, 0], ["Na", "4g", 0, 0.3283, 0], ["Y", "2d", 0, 0.5, 0.5], ["In", "4h", 0, 0.1664, 0.5], ["O", "4i", 0.23, 0, 0.7167], ["O", "8j", 0.2423, 0.3292, 0.715]], "relaxed_in": "r²SCAN", "starting_structure": "a calculated one from the Alexandria database"}, "ground_state": {"method": "r²SCAN", "program": "dft", "energy_above_hull_meV_per_atom": 24, "magnetic_order": "none"}, "notes_on_the_results": {"notes": ["By Löwdin's projections, In's p orbital along the axis of Vzz holds 0.43 electrons, and the two across it 0.42 each on average. These counts move charge from anions to cations, so they compare only between sites with like neighbours, and to about 0.03 electron. In our tests an imbalance of under 0.2 electron followed the gradient poorly."]}, "run_times": {"this_property": ["r²SCAN single point with electric field gradients (12 atoms, 294 k-points): 18 s on 4 vCPUs (Intel Xeon).", "r²SCAN single point (12 atoms, 294 k-points): 29 s on 4 vCPUs (Intel Xeon).", "Together these used 3.1 vCPU-minutes."]}}